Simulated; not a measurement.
{"formula": "RbHClF", "space_group": "Ima2", "property": "refractive index and optical absorption", "method": {"name": "r²SCAN by independent particles, moved to HSE06's gap, without excitons, local fields, phonons or spin–orbit coupling", "program": "dft", "known_error": "In our tests on 54 crystals with direct gaps over 1.2 eV, it missed the refractive index measured below the gap by 3% on average, while Abbe numbers were about a quarter too high, and absorption near the edge was often only half the measured."}, "notes": ["The onsets rest on HSE06's gap, which is too narrow in such halides, and leave out excitons, which lower a real edge and so take back part of that error. In our tests on five, that gap lay from 1.5 eV under the measured edge of absorption to 0.3 above it.", "The remaining notes are on the crystal's structure and ground state.", "The gap of a halide in r²SCAN is typically 25 to 35% too narrow, by our tests."], "structure": {"cell": {"a": 7.913, "b": 6.609, "c": 6.647}, "sites": [["Rb", "4a", 0, 0, 0], ["H", "4b", 0.25, 0.054, 0.4249], ["Cl", "4b", 0.25, 0.6267, 0.127], ["F", "4b", 0.25, 0.1567, 0.3154]], "relaxed_in": "r²SCAN", "starting_structure": "a calculated one, made by putting other elements into a structure from the Materials Project or the Crystallography Open Database and relaxing it with the learned potential PET-OMat"}, "values": {"refractive_index_at_long_wavelengths": 1.5, "electronic_permittivity": 2.25, "refractive_index_at_589_nm": 1.51, "refractive_index_at_589_nm_by_polarisation": {"along a": 1.49, "along b": 1.52, "along c": 1.53}, "birefringence_at_long_wavelengths": 0.036, "birefringence_at_589_nm": 0.037, "abbe_number": 59, "onset_of_direct_absorption_at_1_per_μm_eV": 6.54, "onset_above_band_gap_eV": 0.13, "onset_of_direct_absorption_at_10_per_μm_eV": 7.78, "direct_absorption_at_589_nm_per_μm": 0, "efficiency_of_an_ideal_solar_cell_0.5_μm_thick_by_direct_absorption_percent": 0.0}, "ground_state": {"method": "r²SCAN", "program": "dft", "energy_above_hull_meV_per_atom": 11, "magnetic_order": "none"}, "notes_on_the_results": {"notes": ["Every transition is moved up by 0.73 eV, which makes the least direct gap 6.41 eV, as in HSE06. That is also its band gap.", "The transition across r²SCAN's least direct gap, at Γ, is allowed: its Kane energy 2|p|²/m is 1.26 eV, as a mean over polarisations (0.00 along a, 0.00 along b and 3.8 along c).", "Some polarisation reaches 1 per μm at 6.43 eV, and at 6.64 eV all of them do, a spread of 0.21 eV. By axis, it is first reached at 6.59 eV along a, 6.64 eV along b and 6.43 eV along c.", "Up to 13 eV, the mean ε₂, smoothed by 0.1 eV, has peaks of 2.7 at 10.4 eV and 2.4 at 11.3 eV."]}, "run_times": {"this_property": ["HSE06 single point with band energies (8 atoms, 3×3×3 k-mesh, bands at 5 k-points): 7 s on 16 vCPUs (Intel Xeon).", "r²SCAN single point with independent-particle optics (8 atoms, 108 k-points, 60 bands, k·p interpolation between the k-points): 39 s on 4 vCPUs (Intel Xeon).", "r²SCAN single point with independent-particle optics (8 atoms, 108 k-points, 1 k-point for the optics, 22 empty bands): 10 s on 4 vCPUs (Intel Xeon).", "Together these used 5.1 vCPU-minutes."]}}